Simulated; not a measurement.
{"formula": "Cs2Al(NO3)5", "space_group": "P3_121", "property": "relaxed structure and formation energy", "method": {"name": "r²SCAN", "program": "dft", "known_error": "On oxides and halides in our tests, it missed measured formation enthalpies by 0.07 eV per atom and volumes by 1% on average. Its competing phases and elements may have used any of our builds. Put on one zero, their energies agreed within 0.13 meV per atom in nine of ten, but about one magnetic run in fifty ended in another state."}, "notes": ["A learned potential took the relaxation's first steps, and DFT finished it. No distortion of lower symmetry was looked for, except any that an order of spins or orbitals brings, so the crystal may be unstable against one.", "The hull is built from a list of measured and predicted phases of these elements, in the same method. Most of those were relaxed by a learned potential and then loosely by DFT, which in a few left the potential's cell as it was.", "A label such as Cs1 counts that element's sites, in the structure's order.", "The formation energy is relative to bcc Cs, fcc Al, N₂ molecules and O₂ molecules.", "Our list of phases has no other structure of this formula, so none was compared.", "The gap in r²SCAN is typically 20 to 30% too narrow, by our tests."], "structure": {"cell": {"a": 11.059, "c": 9.954}, "sites": [["Cs", "3a", 0.2959, 0, "1/3"], ["Cs", "3b", 0.4624, 0, "5/6"], ["Al", "3a", 0.6862, 0, "1/3"], ["N", "3a", 0.902, 0, "1/3"], ["N", "6c", 0.0937, 0.749, 0.9406], ["N", "6c", 0.2454, 0.6834, 0.5811], ["O", "3a", 0.0106, 0, "1/3"], ["O", "6c", 0.0293, 0.7042, 0.36], ["O", "6c", 0.088, 0.8815, 0.6009], ["O", "6c", 0.1089, 0.6181, 0.5948], ["O", "6c", 0.1269, 0.7623, 0.8126], ["O", "6c", 0.1882, 0.3777, 0.3534], ["O", "6c", 0.1884, 0.4981, 0.9081], ["O", "6c", 0.2985, 0.61, 0.5742]], "relaxed_in": "r²SCAN", "before_relaxation": {"source": "a calculated one from the Materials Project", "space_group": "P3_121", "cell": {"a": 11.298, "c": 10.176}, "sites": [["Cs", "3a", 0.295, 0, "1/3"], ["Cs", "3b", 0.458, 0, "5/6"], ["Al", "3a", 0.6861, 0, "1/3"], ["N", "3a", 0.9003, 0, "1/3"], ["N", "6c", 0.0927, 0.7474, 0.9398], ["N", "6c", 0.2427, 0.6836, 0.5788], ["O", "3a", 0.0081, 0, "1/3"], ["O", "6c", 0.0281, 0.6994, 0.3592], ["O", "6c", 0.0885, 0.8805, 0.6031], ["O", "6c", 0.1078, 0.6182, 0.597], ["O", "6c", 0.124, 0.7619, 0.8126], ["O", "6c", 0.1884, 0.3772, 0.3504], ["O", "6c", 0.1893, 0.4953, 0.9061], ["O", "6c", 0.2949, 0.6107, 0.5677]]}}, "values": {"formation_energy_eV_per_atom": -0.935, "energy_above_hull_meV_per_atom": 0, "cohesive_energy_eV_per_atom": 4.04, "band_gap_eV": 3.54, "gap_is_direct": false, "least_direct_gap_eV": 3.57, "density_g_per_cm3": 2.85, "volume_Å3_per_atom": 15.28, "magnetic_order": "none", "dimensions_of_bonding": 3, "is_polar": false, "nearest_neighbours_Å": {"N–O": 1.2, "Al–O": 1.85, "Cs–O": 3.13}, "neighbours": {"Cs1": "13 O at 3.13 to 3.60 Å", "Cs2": "10 O at 3.18 to 3.31 Å [2 more O at 3.65 Å]", "Al": "6 O (2 at 1.85, 2 at 1.90 and 2 at 1.98 Å) [AlO₆ octahedron, angles 65 to 104°]", "N1, N2 and N3": "3 O at 1.20 to 1.31 Å", "O1": "1 N at 1.20 Å and 1 Cs at 3.15 Å", "O2, O7 and O8": "1 N at 1.22 to 1.23 Å and 2 Cs at 3.13 to 3.51 Å", "O3, O4 and O5": "1 N at 1.28 to 1.31 Å, 1 Al at 1.85 to 1.98 Å (N–O–Al 91 to 128°) and 1 Cs at 3.22 to 3.33 Å", "O6": "1 N at 1.22 Å and 3 Cs (1 at 3.26, 1 at 3.60 and 1 at 3.65 Å)"}, "shortest_distances_of_other_pairs_Å": {"Cs–N": 3.59}, "lowest_mixture_of_other_formulas": [{"formula": "Al(NO2)(NO3)4", "space_group": "C2", "share_of_atoms": 0.522, "formation_energy_eV_per_atom": -0.552, "structure_is_by_analogy": true}, {"formula": "CsNO3", "space_group": "P3_1", "share_of_atoms": 0.435, "formation_energy_eV_per_atom": -1.072}, {"formula": "Al2O3", "space_group": "R-3c", "share_of_atoms": 0.043, "formation_energy_eV_per_atom": -3.308, "structure_is_from": "the Materials Project"}], "energy_above_that_mixture_meV_per_atom": -37}, "measured": ["Measured: density 2.69 g/cm³ (single crystal)."], "notes_on_the_results": {"notes": ["Through its 6 O, Al shares an edge with 1 N, and corners with 4 N. Through its 3 O, N1 shares an edge with 1 Al. Through their 3 O, N2 and N3 each share a corner with 1 Al. That count leaves out Cs.", "The relaxed crystal is itself among the listed phases, one from the Materials Project, and the Materials Project or the COD lists a sample in its space group.", "No moments survive from a start with parallel spins.", "The band gap is indirect, from a point near k = (0, 0, 0.1) to H. The least direct gap lies at a point near k = (0, 0, 0.33). Here k is in the reciprocal axes of the conventional cell."]}, "run_times": {"relaxation_and_ground_state": ["The learned potential PET-MAD, first guess at the structure, which DFT may not use (69 atoms): 31 s on 4 vCPUs (Intel Xeon).", "r²SCAN single point (69 atoms, 12 k-points, spin-polarised): 26 s on 16 vCPUs (AMD EPYC).", "r²SCAN single point (69 atoms, 48 k-points): 2.4 min on 4 vCPUs (Intel Xeon Platinum 8259CL).", "r²SCAN relaxation (69 atoms, 12 k-points, 9 steps): 95 s on 4 vCPUs (Intel Xeon Platinum 8488C).", "r²SCAN single point with band energies, 2 runs (69 atoms, 12 k-points): 38 s (bands at 34 k-points) and 94 s (bands at 43 k-points) on 16 vCPUs.", "Together these used 60 vCPU-minutes."]}}